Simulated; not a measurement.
{"formula": "Ni2ZnAl", "space_group": "P4/mmm", "property": "electron–phonon coupling and superconductivity", "method": {"name": "Harmonic phonons and their coupling to the electrons by linear response in r²SCAN, without spin–orbit coupling, and then the isotropic Eliashberg equations, with an assumed μ* of 0.13, the conventional value (arXiv:cond-mat/9604124), which we take at the phonons' root mean square energy", "program": "dft", "known_error": "In our tests on 39 superconductors it gave 0.3 to 5.5 times the measured transition temperature, and typically 1.3 times, on 20 its λ was typically 1.5 times the value inferred from experiment, and a few metals that hardly superconduct, or don't, got transitions of up to 12 K."}, "notes": ["The mesh of phonons stands for a supercell 11 Å wide. The electrons' smearing of 0.4 eV, with which the phonons were calculated, can hide a weak charge-density wave. For the sums over the Fermi surface, the phonons and their coupling were interpolated onto a much denser mesh.", "A transition temperature of zero means that none was found down to 0.1 K."], "structure": {"cell": {"a": 2.853, "c": 5.723}, "sites": [["Ni", "2g", 0, 0, 0.2553], ["Zn", "1c", 0.5, 0.5, 0], ["Al", "1d", 0.5, 0.5, 0.5]], "relaxed_in": "r²SCAN", "starting_structure": "a calculated one from the Alexandria database"}, "values": {"electron_phonon_coupling_lambda": 0.27, "lambda_by_the_element_that_moves": {"Ni": 0.17, "Zn": 0.07, "Al": 0.03}, "three_lowest_branches_share_of_lambda_percent": 52, "most_strongly_coupled_share_of_the_zone_that_gives_half_of_lambda_percent": 35, "superconducting_temperature_K": 0.0, "superconducting_temperature_at_other_mu_star_K": {"0.10": 0, "0.16": 0}, "superconducting_temperature_anisotropic_K": 0.0, "sommerfeld_coefficient_with_phonon_enhancement_mJ_per_K2_per_mol_of_formula_units": 5.8, "states_of_both_spins_at_fermi_level_per_eV_per_atom": 0.49, "plasma_energy_eV": 6.3, "root_mean_square_fermi_speed_1e6_m_per_s": 0.61, "coupling_weighted_logarithmic_mean_phonon_energy_meV": 15, "coupling_weighted_root_mean_square_phonon_energy_meV": 20, "lambda_times_mean_square_phonon_energy_meV2": 110, "phonon_energy_below_which_half_of_lambda_lies_meV": 17, "highest_phonon_energy_meV": 48}, "ground_state": {"method": "r²SCAN", "program": "dft", "energy_above_hull_meV_per_atom": 0, "magnetic_order": "none"}, "notes_on_the_results": {"notes": ["With an eighth of the points on the mesh for the Fermi surface, λ comes out 2% higher. The full mesh's density of states is within 3% of the converged one. The phonons' own mesh wasn't refined."]}, "run_times": {"this_property": ["r²SCAN single point (4 atoms, 192 k-points): 3 s on 4 vCPUs (AMD EPYC).", "r²SCAN relaxation (4 atoms, 810 k-points, 6 steps): 7 s on 4 vCPUs (AMD EPYC).", "r²SCAN relaxation (4 atoms, 4,536 k-points, 5 steps): 7 s on 16 vCPUs (Intel Xeon).", "r²SCAN DFPT electron–phonon coupling with its ground state, Boltzmann resistivity and Eliashberg equations (4 atoms, 864 k-points, 32-point q-mesh, 10,976-point fine k- and q-mesh): 8.5 min on 16 vCPUs (Intel Xeon).", "Together these used 2.3 vCPU-hours."]}}